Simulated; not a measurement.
{"formula": "KBiPo2", "space_group": "R-3m", "property": "electric field gradients and quadrupole couplings", "method": {"name": "r²SCAN+rVV10", "program": "dft", "known_error": "In our tests on 74 crystals, 83 quadrupole couplings of various elements lay typically 10% from the measured ones, and within 25% four times in five, though small ones can be far off."}, "notes": ["The gradients are for atoms at rest. Vzz is the tensor's principal value of largest size. A coupling is the size of eQVzz/h, for the isotope's tabulated quadrupole moment Q (Stone, IAEA, INDC(NDS)-0833, 2021, and for Bi arXiv:2503.19488). The gradients are calculated with harder PAW data than usual, which can change the gradients at elements other than Bi by about a tenth.", "Spin–orbit coupling is left out, which can move the gradients at and beside Bi and Po. In our tests it moved some heavy elements' by next to nothing, and Bi's in Bi₂Se₃ by over half.", "The remaining notes are on the crystal's structure and ground state.", "Nearly all the compounds of Po from which the hull is built are copies of like elements' compounds, so a missing competing phase is likelier than usual.", "Without spin–orbit coupling, the gap in r²SCAN+rVV10 of a compound of Pb, Bi or Po can be far wider than the real one, as it is in PbTe and Bi₂Te₃.", "With spin–orbit coupling a gap in r²SCAN+rVV10 is usually too narrow, so it needn't be nearer the real one than the gap without."], "values": {"sites": {"K": {"Vzz_1e21_V_per_m2": -0.78, "asymmetry": 0.0, "isotope": "39K", "quadrupole_coupling_size_MHz": 1.14, "highest_NQR_line_MHz": 0.57}, "Bi": {"Vzz_1e21_V_per_m2": 0.67, "asymmetry": 0.0, "Vzz_axis": "along c", "isotope": "209Bi", "quadrupole_coupling_size_MHz": 6.8, "highest_NQR_line_MHz": 1.13}, "Po": {"Vzz_1e21_V_per_m2": -9.37, "asymmetry": 0.0}}}, "structure": {"cell": {"a": 4.631, "c": 25.157}, "sites": [["K", "3a", 0, 0, 0], ["Bi", "3b", 0, 0, 0.5], ["Po", "6c", 0, 0, 0.2387]], "relaxed_in": "r²SCAN+rVV10", "starting_structure": "a guess, made by putting other elements into another crystal's structure, with its cell estimated from like compounds, by learned potentials and a fit to DFT's volumes"}, "ground_state": {"method": "r²SCAN+rVV10", "program": "dft", "energy_above_hull_meV_per_atom": 0, "magnetic_order": "none"}, "notes_on_the_results": {"notes": ["By Löwdin's projections, Bi's p orbital along the axis of Vzz holds 0.87 electrons, and the two across it 0.86 each on average. These counts move charge from anions to cations, so they compare only between sites with like neighbours, and to about 0.03 electron. In our tests an imbalance of under 0.2 electron followed the gradient poorly.", "The remaining notes are on the crystal's structure and ground state.", "Spin–orbit coupling takes the ground state's density of states at the Fermi level from 0.00 to 0.08 per eV per atom."]}, "run_times": {"this_property": ["r²SCAN+rVV10 single point with electric field gradients (4 atoms, 256 k-points, 800 eV cutoff): 28 s on 4 vCPUs (Intel Xeon).", "r²SCAN+rVV10 single point (4 atoms, 256 k-points): 23 s on 4 vCPUs (Intel Xeon).", "Together these used 3.4 vCPU-minutes."]}}